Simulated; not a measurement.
{"formula": "DyCo2Si2", "space_group": "I4/mmm", "property": "Raman spectrum", "method": {"name": "harmonic modes at Γ, from force constants by perturbation theory in r²SCAN", "program": "Our DFT code, with our own scripts for the modes and their symmetries", "known_error": "In our tests on 8 metals, half of 23 measured Raman lines were met within 2.1%, but three were 13 to 15% off."}, "notes": ["Only a few kinds of bond are examined in naming a mode's motion, so it may also stretch others.", "The lines' areas aren't calculated.", "The k-points can move a metal's low modes far: in our tests a denser mesh raised one by half in one metal, and made a large imaginary one real in another.", "Our tests of these vibrations against measurement had no crystal with a partly filled 4f shell in the core.", "The remaining notes are on the crystal's structure and ground state.", "Dy is calculated as trivalent, with its 4f electrons held in the core, so their moment and levels are left out. Its PAW file is pslibrary's, regenerated with an added f projector that was set by agreement with VASP."], "caution": "Some of these results are doubtful; see the notes after them.", "values": {"lines_allowed_by_symmetry": 4, "strongest_line_cm-1": null, "strongest_line_percent_of_area": null, "strongest_line_efficiency_1e-9_per_cm_per_sr": null, "total_efficiency_1e-9_per_cm_per_sr": null, "lines": [{"frequency_cm-1": 238, "symmetry": "B1g", "kinetic_energy_and_motion": "Co 100%"}, {"frequency_cm-1": 243, "symmetry": "Eg", "kinetic_energy_and_motion": "Co 71%, Si 29%"}, {"frequency_cm-1": 405, "symmetry": "Eg", "kinetic_energy_and_motion": "Si 71%, Co 29%; stretches Co–Si"}, {"frequency_cm-1": 413, "symmetry": "A1g", "kinetic_energy_and_motion": "Si 100%"}], "optical_modes_by_where_symmetry_allows_them": {"Raman": "A1g + B1g + 2Eg", "infrared": "2A2u + 2Eu"}}, "structure": {"cell": {"a": 3.846, "c": 9.709}, "sites": [["Dy", "2a", 0, 0, 0], ["Co", "4d", 0, 0.5, 0.25], ["Si", "4e", 0, 0, 0.3707]], "relaxed_in": "r²SCAN", "starting_structure": "a measured one from the Crystallography Open Database"}, "ground_state": {"method": "r²SCAN", "program": "our DFT code", "energy_above_hull_meV_per_atom": 0, "magnetic_order_without_4f_moments": "none"}, "notes_on_the_results": {"notes": ["In r²SCAN the crystal has no gap, so any laser would be in resonance.", "A separate calculation of its harmonic spectrum, by frozen waves, found no imaginary mode at its own wavevectors."]}, "run_times": {"this_property": ["Our DFT code, r²SCAN DFPT Γ-point phonons with their ground state (5 atoms, 1,200 k-points): 2.8 min on 16 vCPUs (Intel Xeon)."]}}